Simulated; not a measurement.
{"what": "Modifying a surface, as before an etch: H replaced by F, on Si₀.₅Ge₀.₅(100)-(2×1), with one H on each dimer atom", "coverage": "1 exchange in the cell, which is 0.8 per nm², or 1/8 for each (1×1) cell of the unreconstructed face", "series": "The coverage changes, through 1, 2, 4, 6 and 8 in the cell.", "method": "Plane-wave PAW DFT in our DFT code, with a smooth cutoff centred on 570 eV, a Γ-centred 3×3 mesh, a dipole correction, and Gaussian smearing of 0.02 eV, extrapolated to zero. Slabs and gases were relaxed in r²SCAN+rVV10. RPBE, rev-vdW-DF2 and HSE06 are single points on the r²SCAN+rVV10 structures and lattice, and of those only rev-vdW-DF2 has dispersion. The cell keeps the untreated lattice, so a modified layer can be strained. Energies have no zero-point, thermal or spin–orbit terms, and none is a barrier. Each slab's energy had a search for lower electronic states, spin-polarised ones included (a lighter one in HSE06). Each gas is the lowest of a few shapes, in each functional's own lowest spin, which needn't be the measured ground state.", "starting_surface": "Ge₂₈H₂₄Si₂₈, over 122.5 Å². The slab was cut from the bulk crystal, with 7 atomic layers and an H-capped back. The lowest 2 layers and their H are held. The alloy is one random arrangement, with each layer half Ge and every dimer Si–Ge, whereas Ge gathers at a real face.", "search": "Basin hopping with short anneals, on the learned potentials PET-MAD-XS and PET-MAD-S (1.6), which have no spin, tried 5,325 structures, with the added atoms on the surface, in its bonds and beneath it. The lowest structures with other added elements were also tried here, first on a learned potential. The structure shown was missed by this coverage's own search, and made from the lowest with another element in the added one's place. The surface's own atoms could move, but none was added or lost beyond the exchange, which fixes only the net composition. A structure didn't count if a molecule had come off (but for a hydride that hydrogen bonds hold), if two like added atoms had bonded, if one lay among the held atoms, or if it stood over 6 Å above the starting top. Nor did a plain overlayer beneath which Si and Ge had changed places, though in r²SCAN+rVV10 two such exchanges together lowered the bare face's mean reaction energies with H, F, Cl and Br by 1 to 14% (0.06 to 0.77 eV a cell). DFT calculated 5 of them and relaxed 3, with PET-MAD-S choosing the optimiser's steps. The lowest in this cell needn't be the real surface's form, nor one that it can reach.", "known_errors": "This kind's check against measurements passed for structures, and missed for energies and levels. In r²SCAN+rVV10, 25 bond lengths of adatoms on metals, Si and Ge were off by a mean 1.3% (0.03 Å), and the commonest site was right in all 30 layers, though for I on Ni(100) the lowest structure was a rebuilt one, and not the measured overlayer. It overbound H, O, Cl and I on metals by a mean 12% of the bond to the free atom (0.41 eV in 14 cases, against a mark of 8%), and by 28% in the four with a halogen. On those 14, rev-vdW-DF2 erred by 12% and RPBE by 5%. They take the lowest calculated coverage, which can be below the measured one. In r²SCAN+rVV10, eight changes of a work function, ionisation energy or electron affinity were off by a mean 38% (0.51 eV, against a mark of 25%), and 11 of 12 measured signs were right. The largest error was 87% (2.6 eV), for O on diamond, where the search found a rebuilt layer that the real surface needn't have. No binding energy was checked on a semiconductor. Against nine measured enthalpies of reactions among main-group gases, the bare electronic energies were off by a mean 2% (0.16 eV) in r²SCAN+rVV10, 8% in RPBE, 5% in rev-vdW-DF2 and 2% in HSE06. Against four of tungsten's fluorides, which also lack spin–orbit coupling, r²SCAN+rVV10 overbound by a mean 7% (0.9 eV). Removal energies haven't been checked against measurements, and aren't etch rates. They can jump by several eV between coverages, with how well the hole heals. Of about 1,600 whose remaining atoms another calculation also reached, a fifth were over 10% lower with the rest in its lowest known form. RPBE's removal energies can be far below the others'. In one test each on Si, TiN and HfO₂, relaxing the slabs in RPBE at its own volume raised them by 1, 5 and 19% (up to 0.65 eV), which closed under a fifth of that difference. A second search, twice as hard and from another seed, ended over 0.05 eV a cell above or below the first in 3 of 78 plain overlayers, and in 33 of 76 rebuilt layers. Those 33 differed by a median 3% of the mean reaction energy (0.04 eV), and four by over 10%. On the same structures and one k-point, VASP differed from our DFT code by a mean 0.7% in both 173 reaction energies (0.01 eV) and 100 removal energies (0.03 eV).", "lowest_structure_in_r²SCAN+rVV10": "The added atoms lie on the surface, and break none of its back bonds.", "reaction_energies_eV (negative is downhill)": [{"reaction": "H(surface) + HF(g) → F(surface) + H₂(g)", "mean_from_the_starting_surface": {"r²SCAN+rVV10": -1.05, "RPBE": -0.89, "rev-vdW-DF2": -1.02, "HSE06": -0.86}, "methods_on_its_sign": "they agree"}, {"reaction": "H(surface) + 1/2 F₂(g) → F(surface) + 1/2 H₂(g)", "mean_from_the_starting_surface": {"r²SCAN+rVV10": -3.87, "RPBE": -3.59, "rev-vdW-DF2": -3.73, "HSE06": -3.77}, "methods_on_its_sign": "they agree"}], "taking_off_an_atom": {"about": "The energy to take one atom of the surface into the gas, alone or with ligands from within 5 Å. PET-MAD-S ranked up to 12 unlike atoms that have enough within that reach, mostly with only their own and the nearest others, and DFT relaxed what the easiest of those left behind. That had no further search, so each value is an upper bound on its reaction's energy in this cell. A lone atom was taken from a modified site. Bonds and moves are net changes, since a like atom can drop into the hole. Only these products were tried.", "from_this_surface": [{"leaves_as": "SiF(g)", "its_unpaired_electrons_in_r²SCAN+rVV10": 1, "energy_eV": {"r²SCAN+rVV10": 5.71, "RPBE": 4.57, "rev-vdW-DF2": 5.05, "HSE06": 5.53}, "methods_on_the_sign": "they agree", "bonds_cut": {"Ge–Si": 3}, "its_ligands": "It had 1 of its 1 ligand already.", "atoms_tried": 3, "largest_move_of_the_rest_Å": 1.22, "with_the_rest_in_its_lowest_known_form": {"about": "Another calculation reached a lower structure of the remaining atoms, by taking SiH off the starting surface. Getting there from this one may take several hops, which weren't calculated.", "energy_eV": {"r²SCAN+rVV10": 5.55, "RPBE": 4.53, "rev-vdW-DF2": 4.9, "HSE06": 5.31}}}], "from_the_starting_surface": [{"leaves_as": "SiH(g)", "its_unpaired_electrons_in_r²SCAN+rVV10": 1, "energy_eV": {"r²SCAN+rVV10": 6.18, "RPBE": 5.19, "rev-vdW-DF2": 5.57, "HSE06": 5.98}, "methods_on_the_sign": "they agree", "bonds_cut": {"Ge–Si": 2, "Si–Si": 1, "Si–H": 1, "Ge–H": 1}, "net_bonds_gained_by_the_rest": {"Si–H": 1}, "its_ligands": "It had 1 of its 1 ligand, but by the net change it left 1 of those behind, and took 1 from other atoms.", "atoms_tried": 10, "largest_move_of_the_rest_Å": 1.93}, {"leaves_as": "GeH(g)", "its_unpaired_electrons_in_r²SCAN+rVV10": 1, "energy_eV": {"r²SCAN+rVV10": 5.93, "RPBE": 4.78, "rev-vdW-DF2": 5.34, "HSE06": 5.79}, "methods_on_the_sign": "they agree", "bonds_cut": {"Ge–Ge": 2, "Ge–Si": 1}, "its_ligands": "It had 1 of its 1 ligand already.", "atoms_tried": 10, "largest_move_of_the_rest_Å": 1.14, "with_the_rest_in_its_lowest_known_form": {"about": "Another calculation reached a lower structure of the remaining atoms, from another starting surface on the same held atoms. Getting there from this one may take several hops, which weren't calculated.", "energy_eV": {"r²SCAN+rVV10": 5.74, "RPBE": 4.57, "rev-vdW-DF2": 5.11, "HSE06": 5.59}}}]}, "the_modified_layer": {"about": "All in r²SCAN+rVV10, as means over each group. For the surface's own atoms, two numbers are the values before and after the modification. Bonds are judged by distance. A back bond joins two of the starting surface's atoms, other than H and terminal groups, and counts as broken once it's 25% longer or another atom has gone into it. ICOHP (more negative for a stronger covalent bond, and not a bond energy) and the bond order ICOBI come from our DFT code's own, still provisional projection, and compare only between bonds of the same elements. Bader's charges are left out where their basins are in doubt. Löwdin's depend on the projection, and show only trends.", "added_atoms": [{"atoms": "1 F, bonded to 1 Si", "height_over_those_Å": 1.51, "Bader_charge_e": -0.88, "Löwdin_charge_e": -0.47, "F–Si": {"length_Å": 1.612, "ICOHP_eV": -8.04, "ICOBI": 0.66}}], "lowest_and_highest_added_atom_over_the_starting_top_Å": [0.02, 0.02], "mean_distance_to_the_nearest_like_added_atom_Å": {"F": 11.07}, "the_surface's_atoms": [{"atoms": "1 Si, bonded to 1 F of the added atoms", "rise_Å": -0.02, "Bader_charge_e": [0.96, 1.13], "change_of_Löwdin_charge_e": 0.53, "back_bonds_an_atom": {"before": 3.0, "kept": 3.0}, "kept_back_bonds": {"to": "Ge", "length_Å": [2.407, 2.407], "ICOHP_eV": [-5.31, -5.43], "ICOBI": [0.921, 0.881]}}], "broken_back_bonds_in_the_cell": 0}, "levels_eV": {"about": "The edges are the highest filled and lowest empty levels on the mesh, from the vacuum over the top face. The whole slab's are often states of its untreated back, so the upper half's take only levels with a third or more of their weight above about the starting slab's middle, and can jump by 1 eV or more as a level crosses that share. They are a thin slab's, which may be surface states, and aren't the bulk's ionisation energy or electron affinity.", "edges": {"r²SCAN+rVV10": {"before": {"whole_slab": [-5.04, -3.58], "upper_half": [-5.04, -3.58]}, "after": {"whole_slab": [-5.2, -3.76], "upper_half": [-5.2, -3.76]}}, "HSE06": {"before": {"whole_slab": [-5.24, -3.4], "upper_half": [-5.24, -3.4]}, "after": {"whole_slab": [-5.42, -3.6], "upper_half": [-5.42, -3.6]}}}, "rise_of_the_vacuum_level_over_the_held_atoms'_potential": {"r²SCAN+rVV10": 0.18, "RPBE": 0.16, "rev-vdW-DF2": 0.17, "HSE06": 0.19}}, "other_structures": {"others_that_r²SCAN+rVV10_relaxed_to_within_0.01_to_0.2_eV_a_cell": 1, "some_with_other_sites_or_bonds (which needn't be the next lowest)": [{"r²SCAN+rVV10_energy_above_this_one_eV_a_cell": 0.87, "added_atoms": "1 F bonded to 1 Si. Broken bonds of the surface's own: 1."}]}, "structure": {"about": "Relaxed in r²SCAN+rVV10, in Cartesian Å, and without its 53 deepest atoms.", "cell": [[11.067, 0.0, 0.0], [0.0, 11.067, 0.0], [0.0, 0.0, 30.0]], "added": ["F 10.88 5.64 12.63"], "others": ["H 8.18 2.98 12.61", "H 2.83 2.52 12.59", "H 2.66 8.54 12.58", "H 8.38 8.15 12.56", "H 5.72 5.49 12.51", "H 5.35 0.05 12.51", "H 0.16 11.01 12.47", "Ge 7.77 3.33 11.17", "Ge 3.26 2.18 11.15", "Ge 2.27 8.88 11.13", "Ge 8.79 7.79 11.13", "Si 6.06 5.08 11.12", "Si 4.99 0.46 11.12", "Si 10.52 6.06 11.11", "Si 0.51 10.59 11.08", "Ge 4.23 4.08 9.95", "Ge 6.83 1.44 9.94", "Ge 1.30 6.99 9.93", "Si 9.78 9.61 9.92", "Ge 9.63 4.23 9.86", "Si 6.98 6.84 9.85", "Si 4.08 9.78 9.84", "Si 1.46 1.29 9.83", "Si 5.53 8.31 8.64", "Ge 8.34 11.06 8.64", "Ge 2.73 5.49 8.61"]}, "beyond_DFT": {"method": "The RPA is exact exchange and the random-phase approximation's correlation on PBEsol's orbitals, in our DFT code, as single points without spin on the r²SCAN+rVV10 structures, and rSE adds renormalised single excitations. The slabs have one shifted k-point, or 2×2 where that needed a large correction, and 10 Å or more of vacuum, and the response a cutoff of 200 eV, with our DFT code's own corrections for the mesh and that cutoff. A 2×2 mesh moved three such energies by at most 2%, and six with large corrections by 1 to 22% (about 0.02 eV at most). 400 eV moved three on Si(100) by about 1%. These values haven't been checked against measurements.", "k_mesh": "1×1", "reaction": "H(surface) + HF(g) → F(surface) + H₂(g)", "mean_from_the_starting_surface_eV": {"RPA": -0.98, "RPA+rSE": -1.16}}, "run_times": ["r²SCAN+rVV10 relaxation of the starting surface in our DFT code, with other functionals' single points (80 atoms): 508 s on 16 vCPUs (AMD EPYC).", "r²SCAN+rVV10 relaxations of a gas in our DFT code, with other functionals' single points, 6 runs (2 atoms): 29 to 1,851 s each on 8 vCPUs (AMD EPYC).", "relaxations with the treatment undone, on the learned potential PET-MAD-S (1.6): 68 s on 16 vCPUs (AMD EPYC 9755).", "r²SCAN+rVV10 relaxations of the surfaces that products leave behind, in our DFT code, with other functionals' single points, 3 runs (78 atoms): 1,415 to 5,459 s each on 16 vCPUs (AMD EPYC).", "HSE06 single points in our DFT code, from r²SCAN+rVV10's states (80 atoms): 94 s on one H200.", "HSE06 single points in our DFT code, from r²SCAN+rVV10's states, 2 runs (78 to 80 atoms): 52 to 76 s each on one H100.", "basin hopping on the learned potentials PET-MAD-XS and PET-MAD-S (1.6), 2 runs (80 atoms): 459 to 679 s each on 16 vCPUs (AMD EPYC, Intel Xeon).", "r²SCAN+rVV10 relaxations of a coverage's candidates in our DFT code, with other functionals' single points, 2 runs (80 atoms): 494 to 740 s each on 16 vCPUs (AMD EPYC).", "relaxations with a learned potential, and not DFT (80 atoms): 1 s on one shared H100.", "a look for atoms to remove, on the learned potential PET-MAD-S (1.6): 34 s on 16 vCPUs (Intel Xeon).", "the RPA on PBEsol's orbitals, in our DFT code, 2 runs (2 to 80 atoms): 11 to 53 s each on one H100.", "the RPA on PBEsol's orbitals, in our DFT code, 2 runs (2 to 80 atoms): 10 to 56 s each on one H200."]}